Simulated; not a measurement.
{"formula": "CaLaIr4Si4", "space_group": "P4/mmm", "property": "Mössbauer parameters", "of": {"nucleus": "193Ir"}, "method": {"name": "r²SCAN", "program": "dft", "known_error": "These runs use's own PAW data, which differ from the ground state's."}, "notes": ["Spin–orbit coupling is left out, which can move the gradients at and beside Ir. In our tests it moved some heavy elements' by next to nothing, and Bi's in Bi₂Se₃ by over half."], "structure": {"cell": {"a": 4.109, "c": 10.166}, "sites": [["Ca", "1a", 0, 0, 0], ["La", "1d", 0.5, 0.5, 0.5], ["Ir", "4i", 0, 0.5, 0.2454], ["Si", "2g", 0, 0, 0.3659], ["Si", "2h", 0.5, 0.5, 0.1218]], "relaxed_in": "r²SCAN", "starting_structure": "a calculated one, made by putting other elements into a structure from the Materials Project or the Crystallography Open Database and relaxing it with the learned potential PET-OMat"}, "values": {"sites": {"Ir": {"isomer_shift_mm_per_s": -0.08, "quadrupole_splitting_mm_per_s": 0.21}}}, "ground_state": {"method": "r²SCAN", "program": "dft", "energy_above_hull_meV_per_atom": 4, "magnetic_order": "none"}, "notes_on_the_results": {"notes": ["The parameters are for atoms at rest. Velocities are for the γ ray of 73 keV. The splitting has the sign of eQVzz, for the ground level's tabulated quadrupole moment Q of +751 mb (Stone, IAEA, INDC(NDS)-0833, 2021).", "At Ir, a coarser mesh of k-points changes the quadrupole splitting by 0.06 mm/s.", "So its gradient, in 10²¹ V/m², isn't given as a value: Vzz = +1.27 at right angles to c and η = 0.70.", "By Löwdin's projections in the DFT code, Ir's d orbitals hold 8.09 electrons, and dxy + dx²−y² − (dxz + dyz)/2 − dz² is +0.09, with z along the axis of Vzz. These counts move charge from anions to cations, so they compare only between sites with like neighbours, and to about 0.03 electron. A positive imbalance makes Vzz more positive, but uneven p orbitals, which aren't counted, often outweigh it.", "The isomer shift is against Ir metal, from the density at the nucleus by a straight line that is fitted to the measured shifts of 7 sites. So few sites make the known error itself unsure, and five of them are complex ions, which we calculated in salts of our own choice."]}, "run_times": {"this_property": ["r²SCAN single point with electric field gradients (10 atoms, 2,312 k-points): 97 s on 4 vCPUs (Intel Xeon).", "r²SCAN single point with electric field gradients on a coarser k-mesh as a check (10 atoms, 1,152 k-points): 56 s on 4 vCPUs (Intel Xeon).", "r²SCAN single point (10 atoms, 576 k-points): 21 s on 4 vCPUs (AMD EPYC).", "Together these used 12 vCPU-minutes."]}}